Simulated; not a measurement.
{"formula": "RbSrVSe4", "space_group": "P2_1/m", "property": "orbital make-up of the electronic states", "method": {"name": "r²SCAN+rVV10, with Löwdin's projections of the states", "program": "our DFT code", "known_error": "In our tests on 61 crystals, our DFT code and VASP agreed within 0.05 eV on a centre and 1 point on a share nine times in ten, but another choice of orbitals often changes a share by 10 to 60% of itself, and typically moves a centre by 0.1 eV, or by 0.3 for an early metal's d and 0.7 for a metal's p."}, "notes": ["Our DFT code projects the states on free atoms' orbitals, made orthogonal by Löwdin's method, and our own script averages over energy, so counts and shares are approximate.", "A shell's centre is the mean energy of the middle 80% of its filled states, over all its element's atoms, and its marks are the means around their 10% and 90% points. Its count includes its share of the bonds, so a formally empty shell has one too.", "Energies are from the valence-band top, and states are counted down to −17 eV. A shell may have gaps between its marks, so its centre is a mean and needn't be a level. Weight in a distant band can pull a mark far out, and the centre too.", "The shares of the highest filled and the lowest empty state are means over any states that are degenerate with them. Those within 0.3 eV can differ, since a flatter band nearby can outweigh that state.", "The rest of the states lies in shells that aren't named, such as most elements' outer s, or in no orbital, as between the atoms. Most metals' empty p shells aren't projected on, so their neighbours' counts and shares take in part of that weight.", "The empty d shell of Sr is projected on for the shares, and not for the counts.", "The d shell of Sr is wide enough to take in part of the neighbours' states, so its weight in the filled states can be too high.", "These states are calculated without spin–orbit coupling, which would split Rb 4p and Se 4p.", "The remaining notes are on the crystal's structure and ground state.", "The gap in r²SCAN+rVV10 is typically 20 to 30% too narrow, by our tests."], "values": {"filled_shells": {"Rb 4p": {"electrons_per_atom": 6.0, "centre_eV": -10.36, "lower_mark_eV": -10.4, "upper_mark_eV": -10.3}, "V 3d": {"electrons_per_atom": 3.8, "centre_eV": -2.23, "lower_mark_eV": null, "upper_mark_eV": -1.6}, "Se 4p": {"electrons_per_atom": 4.8, "centre_eV": -1.87, "lower_mark_eV": -3.1, "upper_mark_eV": -0.5}}, "shares_within_0.3_eV_of_the_valence_band_top_percent": {"Se 4p": 93, "Sr 4d": 3, "V 3d": 2, "the rest": 2}, "shares_within_0.3_eV_of_the_conduction_band_bottom_percent": {"V 3d": 71, "Se 4p": 21, "Sr 4d": 3, "the rest": 5}, "shares_of_the_highest_filled_state_percent": {"Se 4p": 96, "Sr 4d": 2, "V 3d": 1, "the rest": 1}, "shares_of_the_lowest_empty_state_percent": {"V 3d": 76, "Se 4p": 15, "Sr 4d": 3, "the rest": 6}}, "structure": {"cell": {"a": 6.818, "b": 6.969, "c": 9.398, "beta": 108.89}, "sites": [["Rb", "2e", 0.2076, 0.25, 0.4238], ["Sr", "2e", 0.2735, 0.25, 0.9589], ["V", "2e", 0.6933, 0.25, 0.8067], ["Se", "2e", 0.8766, 0.25, 0.056], ["Se", "2e", 0.8991, 0.25, 0.6599], ["Se", "4f", 0.477, 0.5071, 0.7558]], "relaxed_in": "r²SCAN+rVV10", "starting_structure": "a calculated one from the Alexandria database"}, "ground_state": {"method": "r²SCAN+rVV10", "program": "our DFT code", "energy_above_hull_meV_per_atom": 0, "magnetic_order": "none"}, "notes_on_the_results": {"notes": ["Part of V 3d lies far down, among the s bands, which pull its lower mark down to −4.6 eV, so that isn't given as a value.", "The highest energy at which Rb 4p holds most of the states is −10.26 eV, and the next band begins 6.65 eV above that."]}, "run_times": {"this_property": ["Our DFT code, r²SCAN+rVV10 single point with density of states, 2 runs (14 atoms, 48 k-points, 504-point k-mesh for the density of states): 74 s to 1.7 min each on 16 vCPUs (Intel Xeon).", "Of these, the runs added for the analysis of the shells (methods run: r²SCAN+rVV10) used 27 vCPU-minutes.", "Of these, the runs added for the analysis of the band edges (methods run: r²SCAN+rVV10) used 20 vCPU-minutes.", "A calculation may also rest on runs that weren't added for it."]}}